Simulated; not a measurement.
{"step": "CH2NH* → CHNH* + H*", "face": "Mo₃Si(110)", "about": "Part of a network of reactions for the thermal atomic layer deposition of Mo3Si on itself. The slab was cut from the crystal at rev-vdW-DF2's lattice (a = 4.891 Å), and is 6.7 Å thick, with its lowest 44% of atoms held and Si outermost. In rev-vdW-DF2 it had the lowest surface energy of 15 endings of 5 low-index faces that aren't polar, each in its smallest cell, at chemical potentials midway between those of the film's equilibria with its two neighbouring solids. In rev-vdW-DF2's tests of this slab with Cl, CO and an adatom, a finer k-mesh than the energies' moved an energy of adsorption by up to 0.008 eV (0.5%), a wider cell (where the site was the same) by 0.005 eV (0.3%), and more held layers by 0.05 eV (3.1%), where the percentages are of those energies' mean size.", "method": "Plane-wave PAW DFT in our DFT code. rev-vdW-DF2 made the structures and vibrations, from starts that learned potentials proposed, and r²SCAN+rVV10, optB88-vdW and RPBE are single points on those structures. optB88-vdW is close kin to rev-vdW-DF2, so their agreement shows little, and RPBE has no dispersion, so it binds large fragments too weakly. A star marks what is adsorbed. Each fragment is alone in its cell on a clean face, where a film that grows is crowded and rough. Energies are electronic, with no zero-point energy unless they say so. The slab is Mo48Si24, with its lowest 32 atoms held, in a cell of 1.35 nm² by 22.5 Å, with a dipole correction. Its k-mesh is 2×2 shifted for structures and 3×3 shifted for energies, which are extrapolated from a Gaussian smearing of 0.2 eV. Each energy had a search for lower electronic states. rev-vdW-DF2's also tested for a magnet, and the other methods have spin only where it found one. Wavenumbers are with the slab held still, so by the reduced mass the stretch of a bond to one of its atoms is too low, by up to about half where that atom is much the lighter. Reactants and products are each at their lowest found, and apart, from runs that aren't among those timed here. Free molecules and solids were relaxed in rev-vdW-DF2 too, in cells and meshes of their own, and each method has one cutoff for them and the slab. Atoms count as bonded within 1.22 times the sum of their covalent radii plus 0.1 Å, and hollows of different stacking aren't told apart.", "search": "The learned potential PET-MAD began 18 scans and 40 guesses with the bonds half made, and refined the lowest, which it also tried at 24 other places. Another learned potential climbed from 32 copies of the lowest tops. DFT tried 4 of the lowest paths, and a lower one may exist. Moves between sites and conformers are taken to be faster than the step. One calculator jumped between all these structures, which is the likely cause of any warning on its trajectory's energy.", "known_errors": ["Against 15 barriers of small molecules on Ru, Rh, Ir and NiAl, derived from measurements (three are those of functionals that match molecular beams, one of them RPBE), the mean absolute error was 0.41 eV (46% of the mean size) in rev-vdW-DF2, 0.50 (55%) in r²SCAN+rVV10, 0.35 (39%) in optB88-vdW and 0.16 (18%) in RPBE. On average rev-vdW-DF2 put the 7 from the gas 0.56 eV (77%) too low, the 5 splittings on the surface 0.29 eV (31%) too low and the 3 recombinations 0.28 eV (22%) too high. In rev-vdW-DF2, 29 differences between them of over 0.2 eV (0.87 on average) were 58% off, and 86% had the right sign. So rev-vdW-DF2 missed our pass mark (0.2 eV and 25%, with differences under 50% off and 85% right in sign). RPBE met it. Trends between faces are barely tested. No measured case had a halogen, a precursor or a large ligand, or was on Mo or a silicide.", "A random 162 steps were searched again on PET-MAD alone, about three times as hard and from another seed. In rev-vdW-DF2 its top was over 0.1 eV lower (about 14% of a typical barrier) in 24, and that much higher in 11. Only 10 of the lower ones were converged saddles that lead to the products, and those were at most 0.5 eV lower.", "As a test of the program alone, VASP made r²SCAN+rVV10 single points on the same structures for 1099 steps of smaller fragments without spin. Its barriers differed from our DFT code's by a mean 0.004 eV (0.6% of their mean size), and by at most 0.03."], "outcome": "The top is a saddle that was converged on DFT's forces, with a negative curvature along its mode. DFT relaxations from its two sides gave the structures before and after it. Those could stop at 0.05 eV/Å, so either may be a shelf and no true minimum.", "top_above_the_reactants_eV": {"rev-vdW-DF2": 0.86, "r²SCAN+rVV10": 0.91, "optB88-vdW": 0.86, "RPBE": 0.89, "range": "0.05 eV, 6% of their mean size (0.05 eV without RPBE)"}, "top_above_the_free_molecule_eV": {"rev-vdW-DF2": -0.84, "r²SCAN+rVV10": -0.87, "optB88-vdW": -0.79, "RPBE": -0.04, "range": "0.83 eV, 131% of their mean size (0.08 eV without RPBE)", "signs": "agree"}, "reaction_energy_eV": {"rev-vdW-DF2": 0.45, "r²SCAN+rVV10": 0.44, "optB88-vdW": 0.54, "RPBE": 0.61, "range": "0.17 eV, 33% of their mean size (0.10 eV without RPBE)", "signs": "agree"}, "rates": {"about": "By transition-state theory, at kT/h over the highest in free energy of the top and the two sides, with no tunnelling, diffusion or count of equivalent paths. Where two fragments meet, a constant is per site, and is to be multiplied by both coverages. The adsorbate's atoms vibrate harmonically on a rigid slab, with imaginary modes and those under 50 cm⁻¹ raised to that, which understates the entropy of what is loosely bound.", "°C": [200, 300, 400], "forward": {"rev-vdW-DF2_zero_point_change_to_the_top_eV": -0.18, "rev-vdW-DF2_prefactor_over_the_top_at_300_°C_per_s": "9.9e+12", "log10_rate_constant_per_s": {"rev-vdW-DF2": [5.7, 7.0, 8.0], "r²SCAN+rVV10": [5.1, 6.6, 7.6], "optB88-vdW": [5.7, 7.0, 8.0], "RPBE": [5.3, 6.7, 7.7], "range": [0.6, 0.4, 0.4], "range_without_RPBE": [0.6, 0.4, 0.4]}}, "backward": {"rev-vdW-DF2_zero_point_change_to_the_top_eV": -0.03, "rev-vdW-DF2_prefactor_over_the_top_at_300_°C_per_s": "1.6e+13", "log10_rate_constant_per_s": {"rev-vdW-DF2": [9.2, 9.9, 10.5], "r²SCAN+rVV10": [8.5, 9.4, 10.0], "optB88-vdW": [10.1, 10.7, 11.1], "RPBE": [10.5, 11.0, 11.4], "range": [2.0, 1.6, 1.4], "range_without_RPBE": [1.6, 1.3, 1.1]}}, "from_the_gas": {"about": "Of an ideal gas that is trapped at every collision, and then either leaves or takes this step, on 15 sites a nm².", "collisions_per_site_and_s_at_10_Pa": [15000.0, 14000.0, 13000.0], "log10_chance_per_collision": {"rev-vdW-DF2": [0.0, 0.0, 0.0], "r²SCAN+rVV10": [0.0, 0.0, 0.0], "optB88-vdW": [0.0, 0.0, 0.0], "RPBE": [-3.5, -3.6, -3.7], "range": [3.5, 3.6, 3.7], "range_without_RPBE": [0.0, 0.0, 0.0]}}}, "in_rev-vdW-DF2": {"apart": {"CH2NH*": "C to 1 Mo; N to 1 Mo and 1 Si", "CHNH*": "C to 1 Mo and 1 Si; N to 1 Mo and 1 Si", "H*": "H to 3 Mo"}, "along_the_path": {"before": {"eV_against_the_top_on_the_structures_mesh": -0.46, "parting_C1–H2_Å": 1.11, "bonded": "C to 1 Si; N to 1 Mo"}, "top": {"eV_against_the_top_on_the_structures_mesh": 0.0, "parting_C1–H2_Å": 1.59, "bonded": "C to 1 Si; H to 1 Mo; N to 1 Mo"}, "after": {"eV_against_the_top_on_the_structures_mesh": -0.24, "parting_C1–H2_Å": 2.79, "bonded": "C to 1 Si; H to 1 Mo; N to 1 Mo"}}, "at_the_top": {"bonds_to_the_slab_Å": {"C1–Si(s)": [1.93], "H2–Mo(s)": [1.84], "N4–Mo(s)": [2.1]}, "own_bonds_Å": {"C1–H3": 1.1, "C1–N4": 1.34, "N4–H5": 1.02}, "bader_charge_e": -1.03, "bader_charges_e": {"C1": -0.09, "H2": -0.22, "H3": 0.06, "N4": -1.16, "H5": 0.37}, "work_function_eV": {"clean": 4.7, "with_it": 4.36}, "d_band_centre_of_the_bonded_atoms_when_clean_eV": -0.28, "largest_move_of_a_slab_atom_Å": 0.15, "wavenumbers_cm-1": "608i 179 242 342 450 549 592 724 878 1088 1255 1300 1482 2952 3391", "structure_Å": "C1 0.00 0.00 1.60; H2 1.18 1.00 1.25; H3 0.46 -0.22 2.57; N4 -1.16 0.66 1.52; H5 -1.45 1.23 2.32; Si(s) 0.23 -1.09 0.03; Mo(s) 1.71 1.25 -0.50; Mo(s) -1.54 0.94 -0.53"}}, "notes": ["No barrier was sought between the gas and its adsorbed state."], "run_times": ["a search for a fragment's poses with the learned potential PET-MAD (77 atoms): 403 s on 16 vCPUs (Intel Xeon).", "a search for a step's saddles with the learned potential PET-MAD (77 atoms): 620 s on 16 vCPUs (AMD EPYC).", "rev-vdW-DF2 search for a saddle and its ends in our DFT code, with the learned potential PET-MAD choosing the steps, 2 runs (77 atoms): 706 to 2,706 s each on 16 vCPUs (Intel Xeon).", "rev-vdW-DF2 relaxation of a slab in our DFT code (72 atoms): 31 s on 16 vCPUs (AMD EPYC).", "rev-vdW-DF2 single point on a slab in our DFT code, with a search for lower electronic states, 3 runs (72 to 77 atoms): 19 to 339 s each on 16 vCPUs (AMD EPYC, Intel Xeon).", "r²SCAN+rVV10 single point on a slab in our DFT code, with a search for lower electronic states, 2 runs (72 to 77 atoms): 95 to 128 s each on 16 vCPUs (AMD EPYC).", "optB88-vdW single point on a slab in our DFT code, with a search for lower electronic states, 2 runs (72 to 77 atoms): 30 to 94 s each on 16 vCPUs (AMD EPYC, Intel Xeon).", "RPBE single point on a slab in our DFT code, with a search for lower electronic states, 2 runs (72 to 77 atoms): 30 to 39 s each on 16 vCPUs (AMD EPYC).", "searches for saddles and their ends with a learned potential, and not DFT (77 atoms): 22 s on one shared H100.", "rev-vdW-DF2 force constants of an adsorbate by finite differences in our DFT code (77 atoms): 370 s on 16 vCPUs (AMD EPYC)."]}